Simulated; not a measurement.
{"formula": "CsSmZnTe3", "space_group": "Cmcm", "property": "refractive index and optical absorption", "method": {"name": "r²SCAN+rVV10 by independent particles, moved to HSE06's gap, without excitons, local fields, phonons or spin–orbit coupling", "program": "our DFT code"}, "notes": ["If p, d or f levels of Te form a band edge, spin–orbit coupling mixes them, which can brighten a weak or forbidden transition, though not one that parity forbids, and can shrink the spread between polarisations. The 4f electrons of Sm are held in the core, so every transition from or to them is missing, and the real crystal can absorb light below these onsets.", "The onsets share the error of HSE06's gap. In our tests on six semiconductors with 4f electrons in the core, HSE06's gap was narrower than the measured one, mostly an edge of absorption, by 0.35 eV on average and by up to 0.6.", "The remaining notes are on the crystal's structure and ground state.", "Sm is calculated as trivalent, with its 4f electrons held in the core, so their moment and levels are left out. Its PAW file is pslibrary's, regenerated with an added f projector that was set by agreement with VASP.", "Sm's empty 4f level may really lie below the conduction band, and narrow the gap.", "The gap in r²SCAN+rVV10 is typically 20 to 30% too narrow, by our tests.", "With spin–orbit coupling a gap in r²SCAN+rVV10 is usually too narrow, so it needn't be nearer the real one than the gap without.", "The ground state's values with spin–orbit coupling are our DFT code's without it, plus the changes that VASP finds in r²SCAN, since our DFT code can't add it with our PAW files that hold 4f electrons in the core."], "caution": "Some of these results are doubtful; see the notes after them.", "structure": {"cell": {"a": 4.433, "b": 16.716, "c": 11.788}, "sites": [["Cs", "4c", 0, 0.2567, 0.25], ["Sm", "4a", 0, 0, 0], ["Zn", "4c", 0, 0.5404, 0.25], ["Te", "4c", 0, 0.9417, 0.25], ["Te", "8f", 0, 0.3749, 0.5609]], "relaxed_in": "r²SCAN+rVV10", "starting_structure": "a measured one from the Crystallography Open Database"}, "values": {"refractive_index_at_long_wavelengths": 2.54, "electronic_permittivity": 6.47, "refractive_index_at_589_nm": 2.88, "refractive_index_at_589_nm_by_polarisation": {"along a": 3.06, "along b": 2.65, "along c": 2.91}, "birefringence_at_long_wavelengths": 0.173, "birefringence_at_589_nm": 0.407, "abbe_number": null, "onset_of_direct_absorption_at_1_per_μm_eV": 2.18, "onset_above_band_gap_eV": 0.16, "onset_of_direct_absorption_at_10_per_μm_eV": 2.74, "direct_absorption_at_589_nm_per_μm": 0.061, "efficiency_of_an_ideal_solar_cell_0.5_μm_thick_by_direct_absorption_percent": 16.9}, "ground_state": {"method": "r²SCAN+rVV10", "program": "our DFT code", "energy_above_hull_meV_per_atom": 0, "magnetic_order_without_4f_moments": "none"}, "notes_on_the_results": {"notes": ["Every transition is moved up by 0.40 eV, which makes the least direct gap 2.07 eV, as in HSE06. The band gap in HSE06 is 2.02 eV, and without phonons nothing is absorbed between the two.", "The transition across r²SCAN+rVV10's least direct gap, at Γ, is weak: its Kane energy 2|p|²/m is 0.02 eV, as a mean over polarisations (0.07 along a, 0.00 along b and 0.00 along c). The first transition at that point whose mean Kane energy is 1 eV or more lies 0.38 eV higher.", "Some polarisation reaches 1 per μm at 2.15 eV, and at 2.46 eV all of them do, a spread of 0.30 eV. By axis, it is first reached at 2.15 eV along a, 2.45 eV along b and 2.34 eV along c.", "Up to 9 eV, the mean ε₂, smoothed, has peaks of 9.6 at 3.7 eV and 9.1 at 6.0 eV.", "Light of 589 nm lies above the direct gap, so the index there is the real part of a complex one, which we haven't tested and which can change fast with the wavelength. The mean index rises by 0.3093 from 656 to 486 nm, for an Abbe number of 6.1, which doesn't count, since the crystal absorbs at or near those wavelengths.", "Sunlight (AM1.5G) offers 14.2 mA/cm² above the band gap of 2.02 eV, of which a film 500 nm thick on a mirror, with no reflection at its front, absorbs 10.7. With only the radiative loss of a perfect absorber with that gap, a film's efficiency would be 16.9%.", "Spin–orbit coupling, which is left out, narrows the least direct gap by an estimated 0.22 eV, and may move the onsets by as much. The absorption at 589 nm could then be much stronger.", "The remaining notes are on the crystal's structure and ground state.", "The ground state's band edges weren't searched for again with spin–orbit coupling, so its gap with that may be too wide."], "on_the_method": {"known_error": "We have no test with 4f electrons held in the core, and in our tests on 54 other crystals with direct gaps over 1.2 eV, it missed the refractive index measured below the gap by 3% on average."}}, "run_times": {"this_property": ["Our DFT code, HSE06 single point with band energies (12 atoms, 24 k-points, bands at 3 k-points): 4.2 min on 16 vCPUs (Intel Xeon).", "Our DFT code, r²SCAN+rVV10 single point with independent-particle optics, 2 runs (12 atoms, 40 k-points): 34 s (1 k-point for the optics, 36 empty bands) and 6.8 min (84 empty bands) on 4 vCPUs (AMD EPYC).", "Together these used 97 vCPU-minutes."]}}